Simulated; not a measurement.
{"step": "a step that breaks In29–O224, In36–O192, Zn56–O186, O90–Si157 and Si164–H246 and forms In29–O98, In33–O186, Si157–Si164 and O224–H246, which the search gave in place of Si–H–Si → Si–Si + H on a nearby anion, in a cell of charge +1", "site": "a vacancy of O", "place": "1.8 Å into the amorphous SiO₂ from interface 1, amorphous InGaZnO₄ under amorphous SiO₂", "stack": "amorphous SiO₂ on amorphous InGaZnO₄ (model 2)", "model": "The clean cell has 245 atoms and is 11.0 × 11.0 Å in the plane. It repeats 14 Å of amorphous InGaZnO₄ and 13 Å of amorphous SiO₂, with no vacuum. The periodic stack has 14 Å of amorphous InGaZnO₄ and 13 Å of amorphous SiO₂, with two abrupt interfaces and no hydrogen. Both glasses were melted and quenched together, with walls to keep their cations from mixing, on the learned potential NEP89, and then annealed on the learned potential PET-MAD, while a restraint kept the layers from polarising along the normal. This one was chosen from 8 that r²SCAN relaxed, by their energies, gaps, built-in fields and odd coordinations. r²SCAN aged it by keeping whichever of 280 local disturbances lowered it, and relaxed its atoms and its period at a fixed area. It is one model of many possible local structures.", "method": "Plane-wave PAW DFT in our DFT code, with waves that fade out about a cutoff of 510 eV and end at 561, the one k-point (¼, ¼, ¼) and 0.01 eV of Gaussian smearing. A model of springs sketched routes for this step, with its possible partners and the sides from which they meet. PET-MAD and another learned potential followed those, and proposed 6 routes. The meta-GGA r²SCAN took a single point at each one's top, and relaxed the ends of each, with all atoms free in a fixed lattice. It ran a climbing-image nudged elastic band of five inner images on 2 of them, and the one with about the lowest top is given, with a preference for the named bonds and for low ends. That path dipped under an end, so it was run again from the dip. The screened hybrid HSE06 then relaxed that route's ends and band again. The values in the double range-separated hybrid HISS are single points on HSE06's structures. A charge's periodic images are removed by this study's own solution of Komsa and Pasquarello's model for layered dielectrics. A band edge is the bulk's in the same functional, lined up by the potential in its layer. Every functional's start, top and end were solved with a search for lower electronic states. This is one step at one site of one model, and another mechanism can be lower. The energies have no vibrations, tunnelling or temperature.", "known_errors": "Against 10 measured activation energies of H₂'s reaction with dangling bonds and of the H's loss, with zero-point terms, HSE06 was 0.35 eV off on average (16% of their size). That missed our marks, but beat predicting no change between like cases. The others' mean misses were: HISS 0.36 eV (17%), r²SCAN 0.39 eV (18%). At the Si and Ge of a channel, its barriers counted from H₂ in the gas were on average 0.33 eV too low (21%), and its energies to free an H atom 0.48 eV too high (18%). Some of the measured barriers count from H₂ dissolved in the oxide, which could move that first error by 0.1 eV (6%) either way. Those are all in Si, SiGe, SiC or SiO₂, and no other material's, passivant's or step's energy was checked. In 162 cases drawn at random, a wider search from another seed found a top over 0.1 eV lower in r²SCAN for 11, by up to 1.05 eV (65% of its barrier). In 124 cases, VASP's r²SCAN barrier on the same structures differed by 0.01 eV on average (0.9%).", "notes": ["The path was begun for the named step, so a more direct one between these ends can be much lower.", "In HSE06 and r²SCAN the step between the relaxed ends differs from its name, as O90–Si157 also breaks and Si157–H246 is parted at both ends.", "In HSE06 and r²SCAN H246 starts on Si164 alone, and not midway in a bond.", "In HSE06 the path passes a well of at least 0.33 eV, so it is more than one step, and only one of its tops was climbed.", "In r²SCAN the path passes a well of at least 0.23 eV, so it is more than one step, and only one of its tops was climbed.", "In r²SCAN another route's end, with the products placed otherwise, lies 0.54 eV under this one's, so the barrier from there is that much higher."], "conventions": "The reaction energy is the end's less the start's. Each is this route's own local minimum, with the reactants or the products side by side, and their lowest form can lie well under it. Atoms keep their numbers in the clean stack, but for added ones and the site's own H, which follow those, and z runs across the layers. Each near atom is given in one periodic image, so a bond may cross the cell's edge. An IAO charge is an atom's charge in our DFT code's intrinsic atomic orbitals. This thin cell's gap is wider than the bulk's, so it can hold a carrier on atoms that it would leave in a thick layer.", "bonds_in_HSE06": {"broken": ["In29–O224", "In36–O192", "Zn56–O186", "O90–Si157", "Si164–H246"], "formed": ["In29–O98", "In33–O186", "Si157–Si164", "O224–H246"]}, "barrier_eV": {"HSE06": 3.49, "HISS": 3.86, "r²SCAN": 3.5}, "reverse_barrier_eV": {"HSE06": 1.71, "HISS": 1.76, "r²SCAN": 1.72}, "reaction_energy_eV": {"HSE06": 1.77, "HISS": 2.1, "r²SCAN": 1.78}, "agreement_of_the_functionals": {"spread_of_the_barrier": "0.37 eV, or 11% of HSE06's barrier", "all_give_the_reaction_energy_one_sign": true}, "paths": {"HSE06": {"distance_along_it_angstrom": [0.0, 2.41, 4.61, 6.82, 9.26, 11.93, 13.71], "uncorrected_energy_eV": [0.0, 0.8, 3.51, 2.5, 2.84, 2.39, 1.77], "lengths_angstrom": {"In29–O98": [2.91, 2.89, 2.96, 3.14, 2.94, 2.72, 2.48], "In29–O224": [2.21, 2.26, 2.27, 2.3, 2.29, 2.33, 3.33], "In33–O186": [3.71, 2.9, 2.86, 3.2, 2.8, 2.55, 2.45], "In36–O192": [2.3, 2.28, 2.33, 2.26, 2.65, 2.99, 3.08], "Zn56–O186": [2.17, 3.45, 3.7, 3.8, 3.26, 3.65, 2.98], "O90–Si157": [1.76, 2.82, 3.55, 4.01, 3.67, 3.73, 3.64], "Si157–Si164": [4.49, 3.8, 2.85, 2.49, 2.57, 2.49, 2.52], "Si157–H246": [3.44, 2.97, 1.79, 2.33, 2.16, 2.25, 2.68], "Si164–H246": [1.46, 1.47, 1.91, 3.37, 2.25, 3.58, 4.26], "O224–H246": [5.96, 6.04, 4.75, 4.87, 4.52, 2.27, 0.99], "O237–H246": [2.54, 2.55, 2.26, 3.29, 1.62, 3.24, 3.93]}}, "r²SCAN": {"distance_along_it_angstrom": [0.0, 2.51, 4.14, 6.06, 8.79, 10.77, 12.5], "uncorrected_energy_eV": [0.0, 0.98, 3.48, 2.65, 2.88, 2.44, 1.78], "lengths_angstrom": {"In29–O98": [2.91, 2.96, 3.02, 3.13, 2.9, 2.65, 2.45], "In29–O224": [2.24, 2.33, 2.34, 2.39, 2.31, 2.37, 3.39], "In33–O186": [3.63, 2.59, 2.65, 2.99, 2.52, 2.44, 2.38], "In36–O192": [2.31, 2.4, 2.38, 2.32, 2.8, 3.01, 3.06], "Zn56–O186": [2.21, 3.13, 3.26, 3.38, 3.21, 3.61, 2.99], "O90–Si157": [1.77, 3.03, 3.49, 3.81, 3.6, 3.7, 3.61], "Si157–Si164": [4.51, 3.49, 2.91, 2.54, 2.59, 2.51, 2.53], "Si157–H246": [3.45, 2.3, 1.81, 2.31, 2.14, 2.28, 2.7], "Si164–H246": [1.46, 1.5, 1.94, 3.11, 2.27, 3.62, 4.27], "O224–H246": [5.98, 5.61, 4.79, 5.03, 4.07, 2.22, 0.99], "O237–H246": [2.55, 2.55, 2.3, 3.01, 1.58, 3.28, 3.92]}}}, "hydrogen's_vibrations_in_r²SCAN": {"moving_atoms_with_all_others_held": ["H246"], "harmonic_modes_per_cm": {"start": [834, 838, 2290], "top": ["1104i", 830, 1724], "end": [638, 1295, 3155]}, "zero_point_energy_to_add_eV": {"barrier": {"H": -0.087, "D": -0.062}, "reverse_barrier": {"H": -0.157, "D": -0.111}, "reaction_energy": {"H": 0.07, "D": 0.049}}}, "rates": {"about": "Estimates as (kT/h) exp(−barrier/kT), with any zero-point term above, and with no entropy or tunnelling. They are for atoms that already lie as at that end, so the supply of a reactant isn't in them. A barrier under 0.15 eV has none, nor has a path with no top between its ends, or an end that is held or that lies over a dip. The isotope ratio is from the harmonic partition functions of the modes above. An error of 0.1 eV is a factor of 18 at 125 °C, and of 6 at 400 °C.", "forward at 125 °C": {"log10_per_second": {"HSE06": -30.2, "HISS": -34.8, "r²SCAN": -30.3}, "spread_in_decades": 4.6, "rate_over_that_with_D_for_every_moving_H": 2.3}, "forward at 400 °C": {"log10_per_second": {"HSE06": -12.3, "HISS": -15.1, "r²SCAN": -12.4}, "spread_in_decades": 2.8, "rate_over_that_with_D_for_every_moving_H": 1.8}, "reverse at 125 °C": {"log10_per_second": {"HSE06": -6.7, "HISS": -7.4, "r²SCAN": -6.9}, "spread_in_decades": 0.7, "rate_over_that_with_D_for_every_moving_H": 4.0}, "reverse at 400 °C": {"log10_per_second": {"HSE06": 1.5, "HISS": 1.1, "r²SCAN": 1.4}, "spread_in_decades": 0.4, "rate_over_that_with_D_for_every_moving_H": 2.4}}, "electrons_in_HSE06": {"gap of amorphous InGaZnO₄, eV": 2.62, "start": {"iao_charges": {"H246": -0.17, "Si164": 1.59, "Si157": 1.73, "O237": -0.93}}, "top": {"iao_charges": {"H246": 0.23, "Si164": 1.39, "Si157": 1.54, "O237": -0.93}, "localised orbitals over the valence edge of amorphous InGaZnO₄": [{"eV": -0.15, "spin": "both", "filling": 1.0, "largest_shares": {"H246": 0.2, "Si164": 0.17, "O177": 0.12, "Si157": 0.09}}, {"eV": 4.87, "spin": "both", "filling": 0.0, "largest_shares": {"Si157": 0.16, "H246": 0.08, "Si164": 0.07, "O186": 0.04}}]}, "end": {"iao_charges": {"H246": 0.39, "Si164": 1.4, "Si157": 1.32, "O237": -0.93}, "localised orbitals over the valence edge of amorphous InGaZnO₄": [{"eV": -0.42, "spin": "both", "filling": 1.0, "largest_shares": {"Si164": 0.18, "Si157": 0.16, "O210": 0.07, "O177": 0.06}}]}}, "ends_in_HSE06": {"start": [{"atom": "H246", "bonds_angstrom": {"Si164": 1.462}}, {"atom": "Si164", "bonds_angstrom": {"H246": 1.462, "O95": 1.604, "O237": 1.625, "O210": 1.633}, "bond_angles_degrees": [107.1, 108.1, 108.3, 110.7, 110.9, 111.8]}, {"atom": "Si157", "bonds_angstrom": {"O233": 1.581, "O186": 1.607, "O177": 1.623, "O90": 1.765}, "bond_angles_degrees": [98.5, 101.9, 109.3, 112.0, 113.8, 121.8]}, {"atom": "O237", "bonds_angstrom": {"Si160": 1.612, "Si164": 1.625}, "bond_angles_degrees": [156.9]}], "end": [{"atom": "H246", "bonds_angstrom": {"O224": 0.989}}, {"atom": "Si164", "bonds_angstrom": {"O210": 1.613, "O237": 1.632, "O95": 1.638, "Si157": 2.517}, "bond_angles_degrees": [97.9, 101.8, 102.2, 104.4, 111.5, 138.3]}, {"atom": "Si157", "bonds_angstrom": {"O233": 1.65, "O186": 1.655, "O177": 1.672, "Si164": 2.517}, "bond_angles_degrees": [93.8, 100.9, 102.8, 112.6, 114.0, 129.5]}, {"atom": "O237", "bonds_angstrom": {"Si160": 1.612, "Si164": 1.632}, "bond_angles_degrees": [154.2]}]}, "near_atoms_in_HSE06_angstrom": {"start": {"H246": [1.0, 1.3, 0.01], "O177": [-0.77, -0.71, -0.91], "Si157": [-0.06, -0.96, -2.35], "Si164": [0.19, 2.23, 0.8], "O237": [-1.06, 1.46, 1.49], "Si156": [-1.3, -1.84, 0.15], "O102": [-1.3, -1.2, 1.61], "O233": [1.47, -0.67, -2.59], "O186": [-0.76, -0.1, -3.52], "Si160": [-1.87, 0.22, 2.12], "O210": [-0.31, 3.43, -0.19], "O95": [1.08, 2.9, 1.95], "O104": [-0.24, -3.06, 0.15], "O136": [-2.68, -2.5, -0.38], "O185": [-3.35, 0.24, 1.46], "O90": [-0.36, -2.7, -2.48], "Si149": [0.13, -3.75, -1.24], "In36": [3.17, -1.92, -2.59], "O62": [-1.91, 0.25, 3.73], "Zn44": [-2.61, -0.35, -3.97], "Si174": [-1.18, 4.31, -1.2], "Si152": [1.57, 3.07, 3.48], "O76": [1.32, 2.56, -3.57], "O224": [-3.08, -1.9, -2.92], "Si154": [-3.69, -2.74, -1.65], "Zn56": [1.05, 0.82, -4.3], "In29": [-1.76, -3.24, -4.09], "In33": [-2.9, 2.91, -3.82], "O218": [-5.11, -2.2, -1.11], "O192": [3.96, -4.08, -2.6], "O98": [-3.78, -4.23, -2.25]}, "top, those over 0.1 Å from the start": {"H246": [0.0, 0.0, 0.0], "O177": [-0.55, -0.88, -0.57], "Si157": [-0.05, 0.24, -1.77], "Si164": [0.06, 1.81, 0.6], "O237": [-1.16, 1.23, 1.51], "Si156": [-1.45, -2.03, 0.28], "O102": [-1.54, -1.39, 1.74], "O233": [1.16, -0.28, -2.62], "O186": [-1.3, 0.82, -2.56], "Si160": [-2.06, 0.07, 2.18], "O210": [-0.42, 3.0, -0.35], "O95": [1.12, 2.42, 1.67], "O104": [-0.53, -3.33, 0.35], "O136": [-2.85, -2.33, -0.42], "O185": [-3.52, 0.17, 1.5], "O90": [-0.73, -3.21, -2.27], "Si149": [-0.01, -3.94, -1.06], "In36": [2.82, -1.63, -2.59], "O62": [-2.06, 0.18, 3.77], "Zn44": [-2.45, -0.21, -3.75], "Si174": [-1.15, 4.19, -1.14], "Si152": [1.44, 2.86, 3.22], "O76": [1.38, 2.79, -3.56], "O224": [-3.21, -1.8, -2.99], "Si154": [-3.81, -2.6, -1.71], "Zn56": [1.43, 1.53, -4.96], "In29": [-1.71, -3.18, -4.0], "In33": [-2.81, 2.92, -3.78], "O218": [-5.25, -2.05, -1.23], "O192": [3.77, -3.76, -2.56], "O98": [-3.88, -4.14, -2.22]}, "end, those over 0.1 Å from the start": {"H246": [-2.55, -0.65, -1.69], "O177": [-1.1, -0.59, -0.87], "Si157": [-0.17, 0.59, -1.62], "Si164": [0.02, 2.0, 0.46], "O237": [-1.18, 1.39, 1.38], "O102": [-1.4, -1.24, 1.68], "O233": [1.02, -0.05, -2.57], "O186": [-1.25, 1.17, -2.73], "Si160": [-2.0, 0.21, 2.1], "O95": [1.15, 2.39, 1.57], "O104": [-0.13, -2.84, 0.12], "O136": [-2.73, -2.53, -0.29], "O185": [-3.48, 0.22, 1.43], "O90": [-0.56, -2.93, -2.47], "Si149": [0.15, -3.66, -1.25], "In36": [2.6, -1.46, -2.5], "O62": [-2.04, 0.32, 3.7], "Zn44": [-2.25, -0.1, -3.86], "Si174": [-1.16, 4.47, -1.12], "Si152": [1.42, 2.86, 3.12], "O76": [1.39, 2.73, -3.53], "O224": [-3.24, -1.01, -2.29], "Si154": [-3.75, -2.43, -1.54], "Zn56": [1.19, 1.08, -4.43], "In29": [-1.66, -3.34, -4.07], "In33": [-2.71, 2.89, -3.67], "O218": [-5.25, -2.17, -1.05], "O192": [4.12, -4.14, -2.64], "O98": [-3.65, -3.63, -2.62]}}, "other_routes_in_r²SCAN": ["Its top lies 0.13 eV over the given one's, and in it O90–Si157 also breaks and Si157–H246 doesn't change as named."], "run_times": ["r²SCAN relaxation in our DFT code (245 atoms): 64 s on 16 vCPUs (AMD EPYC).", "r²SCAN single point with a search for lower states in our DFT code, 4 runs (245 atoms): 119 to 343 s each on 16 vCPUs (AMD EPYC).", "sketches of the reaction's routes from a model of springs: 7 s on 2 vCPUs (AMD EPYC).", "searches for saddles and their ends with a learned potential, and not DFT (245 atoms): 54 s on one shared H100.", "r²SCAN single point in our DFT code, 6 runs (245 atoms): 54 to 76 s each on 16 vCPUs (AMD EPYC, Intel Xeon).", "r²SCAN relaxation of a reaction's end in our DFT code, 14 runs (245 atoms): 97 to 300 s each on 16 vCPUs (AMD EPYC, Intel Xeon).", "search of the reaction's routes with the learned potential PET-MAD (245 atoms): 1,304 s on 16 vCPUs (AMD EPYC).", "r²SCAN elastic band in our DFT code, 3 runs (245 atoms): 1,402 to 4,228 s each on 16 vCPUs (AMD EPYC, Intel Xeon).", "HSE06 relaxation in our DFT code (245 atoms): 499 s on 16 vCPUs (AMD EPYC).", "HSE06 single point with a search for lower states in our DFT code, 2 runs (245 atoms): 36 to 41 s each on one H200.", "HSE06 relaxation of a reaction's end in our DFT code (245 atoms): 18 s on one H100.", "HSE06 relaxation of a reaction's end in our DFT code (245 atoms): 22 s on one H200.", "HSE06 elastic band in our DFT code (245 atoms): 180 s on one H100.", "HSE06 single point with a search for lower states in our DFT code, 2 runs (245 atoms): 39 to 45 s each on one H100.", "HISS single point with a search for lower states in our DFT code, 4 runs (245 atoms): 52 to 78 s each on one H200.", "r²SCAN displacements of hydrogen in our DFT code, 3 runs (245 atoms): 208 to 243 s each on 16 vCPUs (AMD EPYC)."]}